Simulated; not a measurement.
{"formula": "Cu3ZnF8", "space_group": "P1", "property": "refractive index and optical absorption", "method": {"name": "r²SCAN by independent particles, moved to HSE06's gap, without excitons, local fields, phonons or spin–orbit coupling", "program": "dft", "known_error": "We have no test on magnets, and in our tests on 54 other crystals with direct gaps over 1.2 eV, it missed the refractive index measured below the gap by 3% on average."}, "notes": ["The onsets share the error of HSE06's gap. In our tests on 44 magnetic insulators of 3d metals, HSE06 missed the measured gap, mostly an edge of absorption, by 0.7 eV on average, and was usually too wide.", "The remaining notes are on the crystal's structure and ground state.", "r²SCAN can choose the wrong magnetic order, or give one to a crystal that really has none."], "caution": "Some of these results are doubtful; see the notes after them.", "values": {"refractive_index_at_long_wavelengths": 1.55, "electronic_permittivity": 2.41, "refractive_index_at_589_nm": 1.57, "refractive_index_at_589_nm_by_polarisation": {"at 29° from b": 1.5, "at 47° from a": 1.6, "at 40° from c": 1.62}, "birefringence_at_long_wavelengths": 0.107, "birefringence_at_589_nm": 0.118, "abbe_number": 36, "onset_of_direct_absorption_at_1_per_μm_eV": 4.36, "onset_above_band_gap_eV": 0.06, "onset_of_direct_absorption_at_10_per_μm_eV": 4.43, "direct_absorption_at_589_nm_per_μm": 0, "efficiency_of_an_ideal_solar_cell_0.5_μm_thick_by_direct_absorption_percent": 0.0}, "structure": {"cell": {"a": 3.733, "b": 6.613, "c": 6.81, "alpha": 62.19, "beta": 87.75, "gamma": 82.53}, "sites": [["Cu", "1a", 0, 0, 0], ["Cu", "1a", 0.014, 0.7899, 0.579], ["Cu", "1a", 0.4603, 0.4783, 0.9892], ["Zn", "1a", 0.478, 0.2733, 0.5674], ["F", "1a", 0.0639, 0.7331, 0.8764], ["F", "1a", 0.415, 0.5275, 0.682], ["F", "1a", 0.4708, 0.4815, 0.2596], ["F", "1a", 0.4974, 0.0236, 0.9585], ["F", "1a", 0.5649, 0.9824, 0.5353], ["F", "1a", 0.9132, 0.3025, 0.0433], ["F", "1a", 0.985, 0.2144, 0.6696], ["F", "1a", 0.9953, 0.7992, 0.307]], "relaxed_in": "r²SCAN", "starting_structure": "a calculated one from the Alexandria database"}, "ground_state": {"method": "r²SCAN", "program": "dft", "energy_above_hull_meV_per_atom": 75, "magnetic_order": "antiferromagnetic"}, "notes_on_the_results": {"notes": ["Every transition is moved up by 3.22 eV, which makes the least direct gap 4.36 eV, as in HSE06. The band gap in HSE06 is 4.30 eV, and without phonons nothing is absorbed between the two.", "The transition across r²SCAN's least direct gap is weak: its Kane energy 2|p|²/m is 0.01 eV, as a mean over polarisations. No transition at that point up to 3.0 eV higher has a mean Kane energy of 1 eV. But absorption is strong just above that gap, so the transition across the least direct gap doesn't describe the edge.", "The polarisations' onsets lie close together: their spread, from where one reaches 1 per μm to where all do, is 0.08 eV.", "Up to 11 eV, the mean ε₂, smoothed by 0.1 eV, has 5 peaks, of which the lowest in energy and the most prominent are 1.0 at 4.6 eV, 0.58 at 5.2 eV, 1.1 at 6.4 eV and 1.1 at 8.3 eV.", "The mean indices, the absorption, its onsets and the efficiency are from n and k averaged over the three principal polarisations, whose permittivities are the eigenvalues of the complex tensor. The electronic permittivity is the mean of those eigenvalues in the static limit, and so needn't be the mean index squared.", "The shift exceeds the gap that it corrects, so the strength of the absorption near the edge is uncertain. Where that absorption is strong, the index is uncertain too, even at long wavelengths. In a magnet one shift for all transitions is crude, and those within an ion's own shell, which colour many such crystals, are missing.", "The remaining notes are on the crystal's structure and ground state.", "The crystal's relaxation began in space group Cm with 12 atoms in the primitive cell, and didn't keep that symmetry.", "Without a U, the gap in r²SCAN of a compound with moments on an open d shell can be several times too narrow."]}, "run_times": {"this_property": ["HSE06 single point with band energies (24 atoms, 36 k-points, bands at 6 k-points, spin-polarised): 4.5 min on 16 vCPUs (Intel Xeon).", "PBEsol+U single point (24 atoms, 12 k-points, spin-polarised): 14 s on 4 vCPUs (Intel Xeon).", "PBEsol+U single point (24 atoms, 12 k-points, spin-polarised): 14 s on 16 vCPUs (Intel Xeon).", "PBEsol+U search for the lowest filling of the orbitals (24 atoms, 12 k-points, spin-polarised, light settings): 35 s on 4 vCPUs (Intel Xeon).", "HSE06 single point with band energies (24 atoms, 36 k-points, bands at 6 k-points, spin-polarised): 11 min on 16 vCPUs (Intel Xeon).", "r²SCAN single point with independent-particle optics (24 atoms, 150 k-points, 67 empty bands, k·p interpolation between the k-points, spin-polarised): 18 min on 16 vCPUs (Intel Xeon).", "r²SCAN single point with independent-particle optics (24 atoms, 150 k-points, 1 k-point for the optics, 31 empty bands, spin-polarised): 8.1 min on 4 vCPUs (Intel Xeon).", "Together these used 9.8 vCPU-hours."]}}